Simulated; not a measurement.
{"formula": "SrNiGe", "space_group": "P2_13", "property": "optical response and colour of a metal", "method": {"name": "r²SCAN", "program": "dft", "known_error": "In our tests on 21 metals, its reflectance near 633 nm missed the measured one by 4 percentage points in the median, but by 19 to 28 in copper, TiN and AuAl₂, and in an earlier test by 38 in VN."}, "notes": ["The spectrum is that of independent particles, without local fields or spin–orbit coupling. The free electrons' damping isn't calculated, but taken as 0.1 eV. The transitions between bands are smeared by 0.1 eV, and their lifetimes, which would smooth peaks and dips, are left out.", "A reflectance is a flat surface's at normal incidence, and the colour is that of its mirror reflection in daylight. They and ε are means over polarisations. The film is free-standing and has that mean ε, and the sunlight is AM1.5G. The sphere is far smaller than the wavelength, and a value for a range is a mean over photon energy.", "The lowest plasmon is taken as the first energy at which ε₁ rises through zero with an ε₂ under 2, or under 5 if that zero is sharp. The strongest peak of energy loss can lie far higher. Over 8 eV ε₁ often grazes zero, so the plasmon can be many eV wide, and another zero could have counted. Its energy hasn't been tested against measurement."], "values": {"unscreened_plasma_energy_of_free_electrons_eV": 2.46, "lowest_plasmon_eV": 12.66, "interband_onset_eV": null, "reflectance_percent": {"450 nm": 51, "550 nm": 55, "633 nm": 55, "650 nm": 54}, "permittivity_at_633_nm": {"ε1": -1.1, "ε2": 20}, "interband_ε2": {"0.5 eV": 31, "0.75 eV": 38, "1 eV": 33, "1.25 eV": 20, "1.5 eV": 20, "2 eV": 19, "3 eV": 5.9, "5 eV": 4.9}, "plasmonic_quality_−ε1/ε2_at_633_nm": 0.06, "colour_CIELAB": {"L*": 79, "a*": -2, "b*": 4, "C*": 4}, "sunlight_absorbed_by_an_opaque_piece_percent": 46, "daylight_through_a_10_nm_film_percent": 27, "absorption_of_a_small_sphere_in_water_um2_per_um3": {"400 to 700 nm": 25, "700 to 1350 nm": 6.0}, "mean_interband_ε2_from_800_to_2500_nm": 29}, "structure": {"cell": {"a": 6.389}, "sites": [["Sr", "4a", 0.1106, 0.1106, 0.1106], ["Ni", "4a", 0.8403, 0.8403, 0.8403], ["Ge", "4a", 0.4072, 0.4072, 0.4072]], "relaxed_in": "r²SCAN", "starting_structure": "a calculated one from the Alexandria database"}, "ground_state": {"method": "r²SCAN", "program": "dft", "energy_above_hull_meV_per_atom": 0, "magnetic_order": "none"}, "notes_on_the_results": {"notes": ["The mean ε₁ first rises through zero at 0.36 eV, but with an ε₂ of 37 that is too damped to count as a plasmon. The lowest zero that is sharp, or has little loss, is the plasmon at 12.66 eV.", "Up to 8 eV, the mean ε₂ of the transitions between bands has local peaks of 39 at 0.7 eV and 7.8 at 4.6 eV. It is already over 1 at 0.3 eV, the lowest energy that is looked at, so no onset is given. A clear window, in which it stays under 1 just above the plasmon, is looked for only where the plasmon lies under 5 eV.", "Between 0.5 and 5 eV, a small sphere of it in water absorbs with its most prominent peak at 3.04 eV, where its cross-section for each volume is 53 μm² per μm³ and ε is −2.0 + 5.7i. By 5 eV that cross-section has risen further, to 101. The sphere's plasmon needs ε₁ near −3.5 and a small ε₂."]}, "run_times": {"this_property": ["r²SCAN single point with independent-particle optics (12 atoms, 250 k-points, 199 bands, k·p interpolation between the k-points): 70 s on 4 vCPUs (AMD EPYC)."]}}